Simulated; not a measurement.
{"fragment": "O", "formula": "O", "covered_by": "O*, 13 in the cell, or 13.4 a nm²", "face": "CsCl-type RuSi(110)", "about": "Part of a network of reactions for the thermal atomic layer deposition of RuSi on itself. The slab was cut from the crystal at rev-vdW-DF2's lattice (a = 2.931 Å), and is 6.3 Å thick, with its lowest 50% of atoms held and Ru and Si outermost. In rev-vdW-DF2 it had the lowest surface energy of 8 endings of 5 low-index faces that aren't polar, each in its smallest cell, at chemical potentials midway between those of the film's equilibria with its two neighbouring solids. In rev-vdW-DF2's tests of this slab with Cl, CO and an adatom, a finer k-mesh than the energies' moved an energy of adsorption by up to 0.03 eV (1.5%), a wider cell (where the site was the same) by 0.02 eV (1.1%), and more held layers by 0.04 eV (2.2%), where the percentages are of those energies' mean size. The film is taken to be this form of the crystal, though it may grow in another, or be amorphous.", "method": "Plane-wave PAW DFT in our DFT code. rev-vdW-DF2 made the structures and vibrations, from starts that learned potentials proposed, and r²SCAN+rVV10, optB88-vdW and RPBE are single points on those structures. optB88-vdW is close kin to rev-vdW-DF2, so their agreement shows little. RPBE has no dispersion, so it binds large fragments too weakly, to the slab and to each other. A star marks what is adsorbed. Energies are electronic, with no zero-point energy unless they say so. PET-MAD ran with D3 dispersion. The slab is Ru32Si32, with its lowest 32 atoms held, in a cell of 0.97 nm² by 22.5 Å, with a dipole correction. Its k-mesh is 2×2 shifted for structures and 3×3 for energies, which are extrapolated from a Gaussian smearing of 0.2 eV. Each energy had a search for lower electronic states. rev-vdW-DF2's also tested for a magnet, and the other methods have spin only where it found one. In a bond or a structure the slab's atoms are marked (s) and the layer's (l), and z is from the slab's highest atom under the layer alone. Atoms count as bonded within 1.22 times the sum of their covalent radii plus 0.1 Å, and hollows of different stacking aren't told apart. Wavenumbers are with the slab held still, so by the reduced mass the stretch of a bond to one of its atoms is too low, by up to about half where that atom is much the lighter. The layer is held still too, so the stretch of a heavy atom's bond to one of its light atoms can be several times too low. The layer's copies are spectators, and whatever the equation names is added to them. Every structure has that same count, which stay whole on the slab but are arranged anew, and its energy is taken against the layer alone, as its own search arranged it, which needn't be the lowest way. What is added can squeeze the spectators into the rest of a small cell, which can cost more than on a wide face at this coverage. Only a metal atom that is added, bare or in a complex, may bond to spectators, and not if one of its ligands is their like. Any other bond to one counts as another species, and so as another step. Whether such a layer would form, or last at a process's temperature, isn't tested here.", "the_layer_alone_in_rev-vdW-DF2": {"copies_by_their_bonds": {"O to 2 Ru and 1 Si": 5, "O to 2 Si": 5, "O to 1 Ru and 2 Si": 2, "O to 1 Ru and 1 Si": 1}, "copies_under_a_slab_atom": 1, "it_rebuilds_the_face": "It moves atoms of the slab by up to about 1.5 Å."}, "known_errors": ["Against 9 binding energies of H, O and small molecules on Ru, Rh and Ir, derived from measurements, the mean absolute error was 0.33 eV (29% of the mean size) in rev-vdW-DF2, 0.49 (43%) in r²SCAN+rVV10, 0.33 (29%) in optB88-vdW and 0.29 (25%) in RPBE. In rev-vdW-DF2, all of them were too strong. RPBE's error is mostly that of NH₃ and two alkanes, which it binds too weakly or not at all. In rev-vdW-DF2, 7 differences between them of over 0.2 eV (0.61 on average) were 25% off, and 100% had the right sign. So rev-vdW-DF2 missed our pass mark (0.2 eV and 25%, with differences under 50% off and 85% right in sign). Trends between faces are barely tested. No measured case had a halogen, a precursor or a large ligand, or was on Mo or a compound.", "That check is of clean faces. Among spectators only two values were checked, water's binding among O on Ru and CO's barrier to burning among O on Rh (with 0.44 of a layer, against the measured 0.5), and the mean absolute error was 0.18 eV (20% of the mean size) in rev-vdW-DF2, 0.33 (37%) in r²SCAN+rVV10, 0.18 (21%) in optB88-vdW and 0.27 (30%) in RPBE. These are too few for a pass.", "A lower arrangement may exist. A fragment that is no step's reactant has seldom had such a start.", "Of 161 random states and tops on covered faces, a search twice as long from another seed found one lower by over 0.1 eV for 29 (18%), by 1.12 eV at most, and only a higher one for 25. It found one for 1 of the 2 that had none.", "In 14 random cases with no spin in the narrower cells, VASP's r²SCAN+rVV10 gave the saddles' heights over their two ends within 0.008 eV of this program's on average (1.0% of their mean size), and 0.04 eV at worst."], "search": "The learned potential PET-MAD relaxed 56 starts, and then 32 changes to the lowest. Another learned potential relaxed the lowest again. DFT relaxed 3 of the proposed structures.", "reaction": "H2O(g) → O* + H2(g)", "its_energy_eV": {"covered": {"rev-vdW-DF2": -0.53, "r²SCAN+rVV10": -0.67, "optB88-vdW": -0.52, "RPBE": 0.24, "range": "0.91 eV, 186% of their mean size (0.15 eV without RPBE)", "signs": "differ, but only by RPBE's"}, "clean": {"rev-vdW-DF2": -0.23, "r²SCAN+rVV10": -0.3, "optB88-vdW": -0.33, "RPBE": 0.26}}, "rise_from_the_clean_face_eV": {"rev-vdW-DF2": -0.3, "r²SCAN+rVV10": -0.36, "optB88-vdW": -0.19, "RPBE": -0.03, "range": "0.33 eV, 150% of their mean size (0.17 eV without RPBE)", "signs": "too near zero to tell"}, "in_rev-vdW-DF2": {"bonded": "O to 2 Si", "bonded_on_the_clean_face": "O to 2 Ru and 1 Si", "bonds_to_the_slab_Å": {"O1–Si(s)": [1.69, 1.74]}, "bader_charge_e": -1.52, "work_function_eV": {"the_layer_alone": 5.62, "with_it": 5.73}, "wavenumbers_cm-1": "286 523 627", "to_the_nearest_spectators_Å": ["O1–O(l) 2.68", "O1–O(l) 2.75", "O1–O(l) 2.76"], "structure_Å": "O1 0.00 0.00 0.16; Si(s) 1.03 0.75 -1.02; Si(s) 0.18 -1.67 -0.05; O(l) 1.27 -2.19 1.06; O(l) 1.87 1.99 -0.15; O(l) -1.34 -2.41 0.04"}, "notes_on_the_results": {"doubts": ["O*, with the layer, moves an atom of the slab by about 2.04 Å, so it doesn't simply lie on the face as that was cut."]}, "run_times": ["a search for a fragment's layers with the learned potential PET-MAD (84 atoms): 2,364 s on 16 vCPUs (AMD EPYC).", "anneals by molecular dynamics, and relaxations with a learned potential, and not DFT, 2 runs (77 to 78 atoms): 100 to 111 s each on one shared H100.", "relaxations with a learned potential, and not DFT, 3 runs (77 to 78 atoms): 2 s each on one shared H100.", "rev-vdW-DF2 relaxation of a slab in our DFT code, 12 runs (77 to 78 atoms): 20 to 186 s each on 16 vCPUs (AMD EPYC).", "rev-vdW-DF2 single point on a slab in our DFT code, with a search for lower electronic states, 6 runs (77 to 78 atoms): 13 to 269 s each on 16 vCPUs (AMD EPYC).", "a search for a fragment's poses with the learned potential PET-MAD (65 atoms): 41 s on 16 vCPUs (AMD EPYC).", "a search for a fragment's poses among spectators with the learned potential PET-MAD (78 atoms): 321 s on 16 vCPUs (AMD EPYC).", "r²SCAN+rVV10 single point on a slab in our DFT code, with a search for lower electronic states, 3 runs (77 to 78 atoms): 72 to 161 s each on 16 vCPUs (AMD EPYC).", "optB88-vdW single point on a slab in our DFT code, with a search for lower electronic states, 3 runs (77 to 78 atoms): 42 to 50 s each on 16 vCPUs (AMD EPYC).", "RPBE single point on a slab in our DFT code, with a search for lower electronic states, 3 runs (77 to 78 atoms): 26 to 33 s each on 16 vCPUs (AMD EPYC).", "rev-vdW-DF2 force constants of an adsorbate by finite differences in our DFT code (78 atoms): 81 s on 16 vCPUs (AMD EPYC)."]}